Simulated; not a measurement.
{"step": "SiCH3* → CH3* + Si*", "face": "tetragonal WSi₂(112)", "about": "Part of a network of reactions for the thermal atomic layer deposition of WSi2 on itself. The slab was cut from the crystal at rev-vdW-DF2's lattice (a = 3.226, c = 7.858 Å), and is 8.4 Å thick, with its lowest 57% of atoms held and Si outermost. In rev-vdW-DF2 it had the lowest surface energy of 19 endings of 9 low-index faces that aren't polar, each in its smallest cell, at chemical potentials midway between those of the film's equilibria with its two neighbouring solids. In rev-vdW-DF2's tests of this slab with Cl, CO and an adatom, a finer k-mesh than the energies' moved an energy of adsorption by up to 0.005 eV (0.3%), a wider cell (where the site was the same) by 0.04 eV (2.4%), and more held layers by 0.09 eV (5.5%), where the percentages are of those energies' mean size. Its outer atoms shift off their symmetric places, in patterns that lie within 0.02 eV a cell of one another. The film is taken to be this form of the crystal, though it may grow in another, or be amorphous.", "method": "Plane-wave PAW DFT in our DFT code. rev-vdW-DF2 made the structures and vibrations, from starts that learned potentials proposed, and r²SCAN+rVV10, optB88-vdW and RPBE are single points on those structures. optB88-vdW is close kin to rev-vdW-DF2, so their agreement shows little, and RPBE has no dispersion, so it binds large fragments too weakly. A star marks what is adsorbed. Each fragment is alone in its cell on a clean face, where a film that grows is crowded and rough. Energies are electronic, with no zero-point energy unless they say so. The slab is W24Si60, with its lowest 48 atoms held, in a cell of 1.24 nm² by 25 Å, with a dipole correction. Its k-mesh is 2×2 shifted for structures and 3×3 for energies, which are extrapolated from a Gaussian smearing of 0.2 eV. Each energy had a search for lower electronic states. rev-vdW-DF2's also tested for a magnet, and the other methods have spin only where it found one. Wavenumbers are with the slab held still, so by the reduced mass the stretch of a bond to one of its atoms is too low, by up to about half where that atom is much the lighter. Reactants and products are each at their lowest found, and apart, from runs that aren't among those timed here. Atoms count as bonded within 1.22 times the sum of their covalent radii plus 0.1 Å, and hollows of different stacking aren't told apart.", "search": "The learned potential PET-MAD began 18 scans and 40 guesses with the bonds half made, and refined the lowest, which it also tried at 24 other places. Another learned potential climbed from 32 copies of the lowest tops. DFT tried 2 of the lowest paths, and a lower one may exist. Moves between sites and conformers are taken to be faster than the step. One calculator jumped between all these structures, which is the likely cause of any warning on its trajectory's energy.", "known_errors": ["Against 15 barriers of small molecules on Ru, Rh, Ir and NiAl, derived from measurements (three are those of functionals that match molecular beams, one of them RPBE), the mean absolute error was 0.41 eV (46% of the mean size) in rev-vdW-DF2, 0.50 (55%) in r²SCAN+rVV10, 0.35 (39%) in optB88-vdW and 0.16 (18%) in RPBE. On average rev-vdW-DF2 put the 7 from the gas 0.56 eV (77%) too low, the 5 splittings on the surface 0.29 eV (31%) too low and the 3 recombinations 0.28 eV (22%) too high. In rev-vdW-DF2, 29 differences between them of over 0.2 eV (0.87 on average) were 58% off, and 86% had the right sign. So rev-vdW-DF2 missed our pass mark (0.2 eV and 25%, with differences under 50% off and 85% right in sign). RPBE met it. Trends between faces are barely tested. No measured case had a halogen, a precursor or a large ligand, or was on Mo or a silicide.", "A random 162 steps were searched again on PET-MAD alone, about three times as hard and from another seed. In rev-vdW-DF2 its top was over 0.1 eV lower (about 14% of a typical barrier) in 24, and that much higher in 11. Only 10 of the lower ones were converged saddles that lead to the products, and those were at most 0.5 eV lower.", "As a test of the program alone, VASP made r²SCAN+rVV10 single points on the same structures for 1099 steps of smaller fragments without spin. Its barriers differed from our DFT code's by a mean 0.004 eV (0.6% of their mean size), and by at most 0.03."], "outcome": "The top is a saddle that was converged on DFT's forces, with a negative curvature along its mode. DFT relaxations from its two sides gave the structures before and after it. Those could stop at 0.05 eV/Å, so either may be a shelf and no true minimum.", "top_above_the_reactants_eV": {"rev-vdW-DF2": 1.08, "r²SCAN+rVV10": 1.18, "optB88-vdW": 1.18, "RPBE": 1.13, "range": "0.10 eV, 9% of their mean size (0.10 eV without RPBE)"}, "reaction_energy_eV": {"rev-vdW-DF2": -0.43, "r²SCAN+rVV10": -0.38, "optB88-vdW": -0.36, "RPBE": -0.43, "range": "0.07 eV, 18% of their mean size (0.07 eV without RPBE)", "signs": "agree"}, "rates": {"about": "By transition-state theory, at kT/h over the highest in free energy of the top and the two sides, with no tunnelling, diffusion or count of equivalent paths. Where two fragments meet, a constant is per site, and is to be multiplied by both coverages. The adsorbate's atoms vibrate harmonically on a rigid slab, with imaginary modes and those under 50 cm⁻¹ raised to that, which understates the entropy of what is loosely bound.", "°C": [200, 300, 400], "forward": {"rev-vdW-DF2_zero_point_change_to_the_top_eV": -0.06, "rev-vdW-DF2_prefactor_over_the_top_at_300_°C_per_s": "5.7e+12", "log10_rate_constant_per_s": {"rev-vdW-DF2": [1.8, 3.7, 5.1], "r²SCAN+rVV10": [0.7, 2.9, 4.4], "optB88-vdW": [0.8, 2.9, 4.4], "RPBE": [1.3, 3.4, 4.8], "range": [1.1, 0.8, 0.7], "range_without_RPBE": [1.1, 0.8, 0.7]}}, "backward": {"rev-vdW-DF2_zero_point_change_to_the_top_eV": -0.03, "rev-vdW-DF2_prefactor_over_the_top_at_300_°C_per_s": "3.6e+12", "log10_rate_constant_per_s": {"rev-vdW-DF2": [-3.2, -0.4, 1.5], "r²SCAN+rVV10": [-3.8, -1.0, 1.1], "optB88-vdW": [-3.5, -0.7, 1.3], "RPBE": [-3.8, -0.9, 1.1], "range": [0.6, 0.6, 0.4], "range_without_RPBE": [0.6, 0.6, 0.4]}}}, "in_rev-vdW-DF2": {"apart": {"SiCH3*": "Si to 2 Si and 1 W", "CH3*": "C to 1 Si", "Si*": "Si to 4 Si and 1 W"}, "along_the_path": {"before": {"eV_against_the_top_on_the_structures_mesh": -1.08, "parting_C1–Si5_Å": 1.89, "bonded": "Si to 4 Si and 1 W"}, "top": {"eV_against_the_top_on_the_structures_mesh": 0.0, "parting_C1–Si5_Å": 2.09, "bonded": "Si to 4 Si and 1 W"}, "after": {"eV_against_the_top_on_the_structures_mesh": -1.46, "parting_C1–Si5_Å": 3.51, "bonded": "C to 1 Si; Si to 4 Si and 2 W"}}, "at_the_top": {"bonds_to_the_slab_Å": {"Si5–Si(s)": [2.46, 2.58, 2.58, 2.69], "Si5–W(s)": [2.83]}, "own_bonds_Å": {"C1–H2": 1.1, "C1–H3": 1.1, "C1–H4": 1.11, "C1–Si5": 2.09}, "bader_charge_e": -0.1, "bader_charges_e": {"C1": -0.58, "H2": 0.04, "H3": 0.04, "H4": 0.01, "Si5": 0.4}, "work_function_eV": {"clean": 4.63, "with_it": 4.29}, "d_band_centre_of_the_bonded_atoms_when_clean_eV": -0.31, "largest_move_of_a_slab_atom_Å": 0.65, "wavenumbers_cm-1": "165i 100 143 160 198 258 401 644 707 1196 1374 1376 2839 2957 3032", "structure_Å": "C1 0.00 0.00 2.21; H2 0.56 0.74 2.82; H3 -0.08 -0.96 2.74; H4 -1.03 0.40 2.14; Si5 1.47 -0.37 0.78; Si(s) 2.03 -0.82 -1.81; W(s) 1.20 1.63 -1.21; Si(s) 0.38 -2.37 -0.46; Si(s) 3.54 0.70 -0.34; Si(s) -0.69 0.39 -0.12"}}, "run_times": ["a search for a fragment's poses with the learned potential PET-MAD (89 atoms): 221 s on 16 vCPUs (AMD EPYC).", "a search for a step's saddles with the learned potential PET-MAD (89 atoms): 1,867 s on 16 vCPUs (AMD EPYC).", "rev-vdW-DF2 search for a saddle and its ends in our DFT code, with the learned potential PET-MAD choosing the steps (89 atoms): 887 s on 16 vCPUs (AMD EPYC).", "rev-vdW-DF2 relaxation of a slab in our DFT code (84 atoms): 26 s on 16 vCPUs (AMD EPYC).", "rev-vdW-DF2 single point on a slab in our DFT code, with a search for lower electronic states, 3 runs (84 to 89 atoms): 16 to 269 s each on 16 vCPUs (AMD EPYC).", "r²SCAN+rVV10 single point on a slab in our DFT code, with a search for lower electronic states, 2 runs (84 to 89 atoms): 82 to 144 s each on 16 vCPUs (AMD EPYC).", "optB88-vdW single point on a slab in our DFT code, with a search for lower electronic states, 2 runs (84 to 89 atoms): 29 to 65 s each on 16 vCPUs (AMD EPYC).", "RPBE single point on a slab in our DFT code, with a search for lower electronic states, 2 runs (84 to 89 atoms): 19 to 42 s each on 16 vCPUs (AMD EPYC).", "searches for saddles and their ends with a learned potential, and not DFT (89 atoms): 29 s on one shared H100.", "rev-vdW-DF2 force constants of an adsorbate by finite differences in our DFT code (89 atoms): 446 s on 16 vCPUs (AMD EPYC)."]}